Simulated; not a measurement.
{"formula": "YBiNi2O6", "space_group": "R3", "property": "infrared spectrum", "method": {"name": "r²SCAN+U (U = 2.4 eV on Ni), from the harmonic vibrations at Γ and the Born charges, with those charges from Berry phases, and with the electronic permittivity in HSE06", "program": "dft", "known_error": "In our tests of r²SCAN on 200 measured infrared and Raman lines of 41 crystals, half of the frequencies were within 1.6% and nine in ten within 7%, soft ones worst, but no intensity was compared with a measurement; none of those tests was on a magnet."}, "notes": ["In our tests HSE06's electronic permittivity was 5% below the measured one in MnO, and 7 to 25% below PBEsol+U's in four oxides.", "By symmetry, the optical modes are 9A + 9E, seen in both Raman and infrared spectra.", "Only a few kinds of bond are examined in naming a mode's motion, so it may also stretch others.", "The lines are at their harmonic, transverse frequencies. Stability away from Γ wasn't calculated. Intensities are areas, averaged over directions and for a mole of the formula as it's written. A relative one has the largest as 100. Brackets give the direction of the field that is absorbed. Only the main shares of the kinetic energy are given.", "r²SCAN can greatly overstate the polar distortion of a salt of Pb or Bi, and the frequencies and the static permittivity may then be well off.", "The values leave out spin–orbit coupling.", "The remaining notes are on the crystal's structure and ground state.", "In our tests on oxides of divalent Mn or Ni, the gap in r²SCAN with a U was mostly too narrow, by up to 1.8 eV.", "r²SCAN+U can choose the wrong magnetic order, or give one to a crystal that really has none."], "structure": {"cell": {"a": 5.374, "c": 14.348}, "sites": [["Y", "3a", 0, 0, 0], ["Bi", "3a", 0, 0, 0.4895], ["Ni", "3a", 0, 0, 0.2853], ["Ni", "3a", 0, 0, 0.7881], ["O", "9b", 0.0151, 0.3148, 0.8824], ["O", "9b", 0.0247, 0.6285, 0.0532]], "relaxed_in": "r²SCAN+U (U = 2.4 eV on Ni)", "starting_structure": "a calculated one from the Alexandria database"}, "values": {"infrared_active_lines": 18, "strongest_line_cm-1": 428, "its_intensity_km_per_mol": 1479, "total_intensity_km_per_mol": 6329, "highest_polar_longitudinal_frequency_cm-1": 615, "lines": [{"frequency_cm-1": 151, "symmetry": "A (∥ c)", "relative_intensity": 0, "raman_active": true, "kinetic_energy": "Y 34%, Ni 33%, Bi 30%"}, {"frequency_cm-1": 174, "symmetry": "E (⊥ c)", "relative_intensity": 6, "raman_active": true, "kinetic_energy": "Y 44%, Bi 34%, Ni 17%"}, {"frequency_cm-1": 185, "symmetry": "A (∥ c)", "relative_intensity": 15, "raman_active": true, "kinetic_energy": "Ni 40%, Y 36%"}, {"frequency_cm-1": 204, "symmetry": "E (⊥ c)", "relative_intensity": 10, "raman_active": true, "kinetic_energy": "Ni 62%, Y 26%"}, {"frequency_cm-1": 248, "symmetry": "E (⊥ c)", "relative_intensity": 0, "raman_active": true, "kinetic_energy": "Ni 72%"}, {"frequency_cm-1": 258, "symmetry": "A (∥ c)", "relative_intensity": 18, "raman_active": true, "kinetic_energy": "Ni 70%"}, {"frequency_cm-1": 278, "symmetry": "E (⊥ c)", "relative_intensity": 4, "raman_active": true, "kinetic_energy": "O 94%"}, {"frequency_cm-1": 295, "symmetry": "A (∥ c)", "relative_intensity": 30, "raman_active": true, "kinetic_energy": "O 65%, Ni 27%"}, {"frequency_cm-1": 323, "symmetry": "E (⊥ c)", "relative_intensity": 56, "raman_active": true, "kinetic_energy": "O 87%", "motion": "stretches Ni–O"}, {"frequency_cm-1": 365, "symmetry": "A (∥ c)", "relative_intensity": 0, "raman_active": true, "kinetic_energy": "O 95%"}, {"frequency_cm-1": 382, "symmetry": "E (⊥ c)", "relative_intensity": 75, "raman_active": true, "kinetic_energy": "O 90%", "motion": "stretches Ni–O"}, {"frequency_cm-1": 422, "symmetry": "A (∥ c)", "relative_intensity": 34, "raman_active": true, "kinetic_energy": "O 95%", "motion": "stretches Ni–O"}, {"frequency_cm-1": 428, "symmetry": "E (⊥ c)", "relative_intensity": 100, "raman_active": true, "kinetic_energy": "O 93%", "motion": "stretches Ni–O and Bi–O"}, {"frequency_cm-1": 475, "symmetry": "A (∥ c)", "relative_intensity": 40, "raman_active": true, "kinetic_energy": "O 96%", "motion": "stretches Bi–O"}, {"frequency_cm-1": 500, "symmetry": "E (⊥ c)", "relative_intensity": 13, "raman_active": true, "kinetic_energy": "O 98%", "motion": "stretches Bi–O"}, {"frequency_cm-1": 548, "symmetry": "A (∥ c)", "relative_intensity": 3, "raman_active": true, "kinetic_energy": "O 99%", "motion": "stretches Ni–O"}, {"frequency_cm-1": 558, "symmetry": "E (⊥ c)", "relative_intensity": 22, "raman_active": true, "kinetic_energy": "O 98%", "motion": "stretches Bi–O and Ni–O"}, {"frequency_cm-1": 600, "symmetry": "A (∥ c)", "relative_intensity": 1, "raman_active": true, "kinetic_energy": "O 100%", "motion": "stretches Bi–O"}]}, "ground_state": {"method": "r²SCAN+U", "program": "dft", "energy_above_hull_meV_per_atom": 28, "magnetic_order": "ferrimagnetic"}, "notes_on_the_results": {"notes": ["The Born charges, as means over directions and each element's atoms, are 4.17 for Y, 4.59 for Bi, 1.90 for Ni and −2.09 for O. A line's dipole needn't follow from the mean Born charges, since their principal values run from 1.56 to 2.25 for Ni and from −2.72 to −1.46 for O.", "The remaining notes are on the crystal's structure and ground state.", "Its opposed Ni moments are equal, as in an antiferromagnet, and it counts as ferrimagnetic only because no symmetry relates their sites."]}, "run_times": {"this_property": ["r²SCAN+U finite-difference Γ-point phonons with their ground state (10 atoms, 6×6×6 k-mesh, spin-polarised): 2.5 min on 16 vCPUs (AMD EPYC).", "r²SCAN+U single point with Berry-phase polarisation (10 atoms, 7×7×7 k-mesh, spin-polarised): 33 s on 4 vCPUs (AMD EPYC).", "r²SCAN+U single point with Berry-phase polarisation, 20 runs (10 atoms, 7×7×7 k-mesh, spin-polarised): 21 to 41 s each on 16 vCPUs, summing to 8.5 min.", "HSE06 single point (10 atoms, 4×4×4 k-mesh, spin-polarised): 28 s on 16 vCPUs (AMD EPYC).", "HSE06 DFPT permittivity and Born charges with their ground state (10 atoms, 4×4×4 k-mesh, further k-points of its own for the field's response, spin-polarised): 3.4 min on 16 vCPUs (AMD EPYC).", "Together these used 4.0 vCPU-hours."]}}